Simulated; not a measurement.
{"formula": "Li3Pd", "space_group": "Fm-3m", "property": "optical response and colour of a metal", "method": {"name": "r²SCAN", "program": "dft", "known_error": "In our tests on 21 metals, its reflectance near 633 nm missed the measured one by 4 percentage points in the median, but by 19 to 28 in copper, TiN and AuAl₂, and in an earlier test by 38 in VN."}, "notes": ["The spectrum is that of independent particles, without local fields or spin–orbit coupling. The free electrons' damping isn't calculated, but taken as 0.1 eV. The transitions between bands are smeared by 0.1 eV, and their lifetimes, which would smooth peaks and dips, are left out.", "A reflectance is a flat surface's at normal incidence, and the colour is that of its mirror reflection in daylight. They and ε are means over polarisations. The film is free-standing and has that mean ε, and the sunlight is AM1.5G. The sphere is far smaller than the wavelength, and a value for a range is a mean over photon energy.", "The lowest plasmon is taken as the first energy at which ε₁ rises through zero with an ε₂ under 2, or under 5 if that zero is sharp. The strongest peak of energy loss can lie far higher."], "values": {"unscreened_plasma_energy_of_free_electrons_eV": 5.8, "lowest_plasmon_eV": 7.13, "interband_onset_eV": null, "reflectance_percent": {"450 nm": 55, "550 nm": 65, "633 nm": 71, "650 nm": 72}, "permittivity_at_633_nm": {"ε1": -11, "ε2": 8.8}, "interband_ε2": {"0.5 eV": 38, "0.75 eV": 30, "1 eV": 25, "1.25 eV": 15, "1.5 eV": 11, "2 eV": 8.1, "3 eV": 6.2, "5 eV": 1.7}, "plasmonic_quality_−ε1/ε2_at_633_nm": 1.2, "colour_CIELAB": {"L*": 85, "a*": 1, "b*": 8, "C*": 8}, "sunlight_absorbed_by_an_opaque_piece_percent": 28, "daylight_through_a_10_nm_film_percent": 43, "absorption_of_a_small_sphere_in_water_um2_per_um3": {"400 to 700 nm": 32, "700 to 1350 nm": 4.9}, "mean_interband_ε2_from_800_to_2500_nm": 23}, "structure": {"cell": {"a": 6.14}, "sites": [["Li", "4a", 0, 0, 0], ["Li", "8c", 0.25, 0.25, 0.25], ["Pd", "4b", 0.5, 0.5, 0.5]], "relaxed_in": "r²SCAN", "starting_structure": "a measured one from the Crystallography Open Database"}, "ground_state": {"method": "r²SCAN", "program": "dft", "energy_above_hull_meV_per_atom": 6, "magnetic_order": "none"}, "notes_on_the_results": {"notes": ["With the transitions between bands, the lowest plasmon lies at 7.13 eV, where the mean ε₁ rises through zero and ε₂, with the free electrons' part, is 0.37.", "The mean ε₂ of the transitions between bands is already over 1 at 0.3 eV, the lowest energy that is looked at, so no onset is given. A clear window, in which it stays under 1 just above the plasmon, is looked for only where the plasmon lies under 5 eV.", "Between 0.5 and 5 eV, a small sphere of it in water absorbs with its most prominent peak at 4.79 eV, where its cross-section for each volume is 206 μm² per μm³ and ε is −2.5 + 1.9i. The sphere's plasmon needs ε₁ near −3.5 and a small ε₂."]}, "run_times": {"this_property": ["r²SCAN single point with independent-particle optics (4 atoms, 1,024 k-points, 24 empty bands): 13 s on 4 vCPUs (AMD EPYC)."]}}